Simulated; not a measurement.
{"fragment": "MoCp", "formula": "MoC5H5", "abbreviations": {"Cp": "cyclopentadienyl, C5H5"}, "face": "β-Mo₂N(001)", "about": "Part of a network of reactions for the thermal atomic layer deposition of Mo2N on itself. The slab was cut from the crystal at rev-vdW-DF2's lattice (a = 4.244, c = 7.987 Å), and is 10.3 Å thick, with its lowest 67% of atoms held and Mo and N outermost. In rev-vdW-DF2 it had the lowest surface energy of 12 endings with the film's own formula, of 8 low-index faces that aren't polar, each in its smallest cell. In rev-vdW-DF2's tests of this slab with Cl, CO and an adatom, a finer k-mesh than the energies' moved an energy of adsorption by up to 0.03 eV (1.3%), a wider cell (where the site was the same) by 0.01 eV (0.4%), and more held layers by 0.01 eV (0.6%), where the percentages are of those energies' mean size. In rev-vdW-DF2 3.5% of the bulk crystal's phonon modes are imaginary, down to 125i cm⁻¹, so it may distort, though this slab didn't. By that functional's static energies this ending would take up more N wherever the film is stable, so a lone fragment here binds to a face that would probably be partly covered. Vibrations are taken on a rigid slab, so by the reduced mass the stretch of a bond to one of its N, other than H's, can be a quarter or more too low. The film is taken to be this form of the crystal, though it may grow in another, or be amorphous.", "method": "Plane-wave PAW DFT. rev-vdW-DF2 made the structures and vibrations, from starts that learned potentials proposed, and r²SCAN+rVV10, optB88-vdW and RPBE are single points on those structures. optB88-vdW is close kin to rev-vdW-DF2, so their agreement shows little, and RPBE has no dispersion, so it binds large fragments too weakly. A star marks what is adsorbed. Each fragment is alone in its cell on a clean face, where a film that grows is crowded and rough. Energies are electronic, with no zero-point energy unless they say so. The slab is Mo72N36, with its lowest 72 atoms held, in a cell of 1.08 nm² by 27.5 Å, with a dipole correction. Its k-mesh is 2×2 shifted for structures and 3×3 shifted for energies, which are extrapolated from a Gaussian smearing of 0.2 eV. Each energy had a search for lower electronic states. rev-vdW-DF2's also tested for a magnet, and the other methods have spin only where it found one. Free molecules and solids were relaxed in rev-vdW-DF2 too, in cells and meshes of their own, and each method has one cutoff for them and the slab. Atoms count as bonded within 1.22 times the sum of their covalent radii plus 0.1 Å, and hollows of different stacking aren't told apart. Wavenumbers are with the slab held still, so by the reduced mass the stretch of a bond to one of its atoms is too low, by up to about half where that atom is much the lighter.", "search": "The learned potential PET-MAD relaxed 112 starts, which were made by docking it at random sites. It then tried 96 changes to the lowest. Another learned potential relaxed 144 more starts. DFT relaxed 5 of the proposed structures.", "known_errors": ["Against 9 binding energies of H, O and small molecules on Ru, Rh and Ir, derived from measurements, the mean absolute error was 0.33 eV (29% of the mean size) in rev-vdW-DF2, 0.49 (43%) in r²SCAN+rVV10, 0.33 (29%) in optB88-vdW and 0.29 (25%) in RPBE. In rev-vdW-DF2, all of them were too strong. RPBE's error is mostly that of NH₃ and two alkanes, which it binds too weakly or not at all. In rev-vdW-DF2, 7 differences between them of over 0.2 eV (0.61 on average) were 25% off, and 100% had the right sign. So rev-vdW-DF2 missed our pass mark (0.2 eV and 25%, with differences under 50% off and 85% right in sign). Trends between faces are barely tested. No measured case had a halogen, a precursor or a large ligand, or was on Mo or a compound.", "In all 26 whole reactions that were checked against tabulated enthalpies (of metal halides, carbonyls and RuO₄), all four methods put the way from the gaseous precursor to the film too far uphill, by a mean 1.6 to 1.9 eV a molecule (47% to 57% of the mean size). Their spread doesn't show this error, and how it's shared among the steps is unknown.", "A random 75 early fragments were searched again, about three times as hard and from another seed. In rev-vdW-DF2 that found a state over 0.1 eV lower (3% of a mean formation energy) in 6 of them, by at most 0.8 eV. The larger ones among them had had about 50 to 65 starts on PET-MAD, where later ones have 112."], "first_starts_that_became_something_else_on_PET-MAD": {"Mo(cyclo[CCHCHCHCH])* + H*": 1}, "formation_energy_eV": {"reaction": "Mo(solid) + 5 CH4(g) → Mo(Cp)* + 7.5 H2(g)", "rev-vdW-DF2": 5.12, "r²SCAN+rVV10": 5.66, "optB88-vdW": 4.99, "RPBE": 6.38, "range": "1.39 eV, 25% of their mean size (0.67 eV without RPBE)", "signs": "agree"}, "in_rev-vdW-DF2": {"bonded": "Mo to 4 Mo and 1 N", "bonds_to_the_slab_Å": {"Mo1–N(s)": [1.95], "Mo1–Mo(s)": [2.79, 2.81, 2.81, 2.82]}, "own_bonds_Å": {"Mo1–C2": 2.34, "Mo1–C4": 2.38, "C2–C4": 1.43, "Mo1–C6": 2.38, "C4–C6": 1.42, "Mo1–C8": 2.35, "C6–C8": 1.43, "Mo1–C10": 2.32, "C2–C10": 1.43, "C8–C10": 1.43}, "bader_charge_e": 0.25, "bader_charges_e": {"Mo1": 0.64, "C2": -0.14, "C4": -0.12, "C6": -0.12, "C8": -0.14, "C10": -0.14}, "work_function_eV": {"clean": 4.15, "with_it": 3.9}, "d_band_centre_of_the_bonded_atoms_when_clean_eV": -0.3, "largest_move_of_a_slab_atom_Å": 0.41, "wavenumbers_cm-1": "26 34 37 129 134 192 324 328 374 583 585 769 782 784 816 821 854 871 993 996 1045 1051 1107 1243 1339 1354 1410 1414 3140 3143 3154 3156 3165", "poses_and_their_eV_above_it_on_the_structures_mesh": [["Mo to 4 Mo and 1 N", 0.0], ["Mo to 5 Mo; C to 1 Mo", 0.09]], "structure_Å": "Mo1 0.00 0.00 1.53; C2 0.56 1.09 3.52; H3 1.07 2.05 3.51; C4 1.19 -0.18 3.59; H5 2.26 -0.37 3.59; C6 0.18 -1.18 3.60; H7 0.34 -2.25 3.61; C8 -1.09 -0.52 3.54; H9 -2.06 -1.01 3.54; C10 -0.85 0.89 3.50; H11 -1.61 1.66 3.48; Mo(s) -1.50 1.49 -0.28; Mo(s) 1.51 -1.52 -0.28; N(s) 0.01 -0.01 -0.41; Mo(s) 1.57 1.55 -0.21; Mo(s) -1.56 -1.57 -0.21"}, "run_times": ["a search for a fragment's poses with the learned potential PET-MAD (119 atoms): 1,283 s on 16 vCPUs (Intel Xeon).", "relaxations with a learned potential, and not DFT (119 atoms): 20 s on one shared H100.", "rev-vdW-DF2 relaxation of a slab, 6 runs (108 to 119 atoms): 56 to 1,513 s each on 16 vCPUs (AMD EPYC, Intel Xeon).", "rev-vdW-DF2 single point on a slab, with a search for lower electronic states, 4 runs (108 to 119 atoms): 31 to 1,487 s each on 16 vCPUs (AMD EPYC, Intel Xeon).", "r²SCAN+rVV10 single point on a slab, with a search for lower electronic states, 2 runs (108 to 119 atoms): 227 to 365 s each on 16 vCPUs (AMD EPYC, Intel Xeon).", "optB88-vdW single point on a slab, with a search for lower electronic states, 2 runs (108 to 119 atoms): 95 to 268 s each on 16 vCPUs (Intel Xeon).", "RPBE single point on a slab, with a search for lower electronic states, 2 runs (108 to 119 atoms): 100 to 122 s each on 16 vCPUs (AMD EPYC, Intel Xeon).", "rev-vdW-DF2 force constants of an adsorbate by finite differences in the DFT code, 2 runs (119 atoms): 562 to 874 s each on 16 vCPUs (AMD EPYC)."]}